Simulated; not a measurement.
{"formula": "SrBi2SnO6", "space_group": "R3", "property": "orbital make-up of the electronic states", "method": {"name": "r²SCAN, with Löwdin's projections of the states", "program": "our DFT code", "known_error": "In our tests on 61 crystals, our DFT code and VASP agreed within 0.05 eV on a centre and 1 point on a share nine times in ten, but another choice of orbitals often changes a share by 10 to 60% of itself, and typically moves a centre by 0.1 eV, or by 0.3 for an early metal's d and 0.7 for a metal's p."}, "notes": ["Our DFT code projects the states on free atoms' orbitals, made orthogonal by Löwdin's method, and our own script averages over energy, so counts and shares are approximate.", "A shell's centre is the mean energy of the middle 80% of its filled states, over all its element's atoms, and its marks are the means around their 10% and 90% points. Its count includes its share of the bonds, so a formally empty shell has one too.", "What a shell has below the lowest energy that is counted, as in the 2s bands of N, O and F, is left out, so its count can be short.", "Energies are from the valence-band top, and states are counted down to −12 eV, or −17 for Bi 6s and Sn 5s. A shell may have gaps between its marks, so its centre is a mean and needn't be a level. Weight in a distant band can pull a mark far out, and the centre too.", "The shares of the highest filled and the lowest empty state are means over any states that are degenerate with them. Those within 0.3 eV can differ, since a flatter band nearby can outweigh that state.", "The rest of the states lies in shells that aren't named, such as most elements' outer s, or in no orbital, as between the atoms. Most metals' empty p shells aren't projected on, so their neighbours' counts and shares take in part of that weight.", "The empty d shell of Sr is projected on for the shares, and not for the counts.", "The d shell of Sr is wide enough to take in part of the neighbours' states, so its weight in the filled states can be too high.", "These states are calculated without spin–orbit coupling, which would split Bi 6p and Sn 5p.", "The remaining notes are on the crystal's structure and ground state.", "With spin–orbit coupling a gap in r²SCAN is usually too narrow, so it needn't be nearer the real one than the gap without."], "structure": {"cell": {"a": 6.002, "c": 15.032}, "sites": [["Sr", "3a", 0, 0, 0], ["Bi", "3a", 0, 0, 0.2215], ["Bi", "3a", 0, 0, 0.7227], ["Sn", "3a", 0, 0, 0.5153], ["O", "9b", 0.0041, 0.4045, 0.7881], ["O", "9b", 0.0768, 0.6665, 0.281]], "relaxed_in": "r²SCAN", "starting_structure": "a calculated one from the Alexandria database"}, "values": {"filled_shells": {"Bi 6s": {"electrons_per_atom": 1.8, "centre_eV": -8.4, "lower_mark_eV": -9.9, "upper_mark_eV": -0.7}, "Bi 6p": {"electrons_per_atom": 1.4, "centre_eV": -3.39, "lower_mark_eV": -4.5, "upper_mark_eV": -1.7}, "Sn 5s": {"electrons_per_atom": 0.7, "centre_eV": -6.1, "lower_mark_eV": -7.3, "upper_mark_eV": -5.5}, "Sn 5p": {"electrons_per_atom": 0.9, "centre_eV": -3.78, "lower_mark_eV": -4.5, "upper_mark_eV": -2.4}, "O 2p": {"electrons_per_atom": 5.1, "centre_eV": -2.28, "lower_mark_eV": -4.8, "upper_mark_eV": -0.7}}, "shares_within_0.3_eV_of_the_valence_band_top_percent": {"O 2p": 78, "Bi 6s": 15, "Bi 6p": 3, "Sr 4d": 1, "the rest": 3}, "shares_within_0.3_eV_of_the_conduction_band_bottom_percent": {"Bi 6p": 51, "O 2p": 18, "Sr 4d": 6, "Sn 5s": 4, "Sn 5p": 3, "Bi 6s": 1, "the rest": 17}, "shares_of_the_highest_filled_state_percent": {"O 2p": 75, "Bi 6s": 14, "Bi 6p": 5, "Sr 4d": 1, "the rest": 4}, "shares_of_the_lowest_empty_state_percent": {"Bi 6p": 47, "O 2p": 19, "Sr 4d": 8, "Sn 5s": 3, "Sn 5p": 2, "the rest": 20}}, "ground_state": {"method": "r²SCAN", "program": "our DFT code", "energy_above_hull_meV_per_atom": 87, "magnetic_order": "none"}, "notes_on_the_results": {"notes": ["The remaining notes are on the crystal's structure and ground state.", "Without spin–orbit coupling, a wide gap in r²SCAN of an oxide of Bi is typically within about 10% of the measured edge of absorption."]}, "run_times": {"this_property": ["Our DFT code, r²SCAN single point with density of states, 2 runs (10 atoms, 5×5×5 k-mesh, 11×11×11 k-mesh for the density of states): 22 to 23 s each on 16 vCPUs (AMD EPYC).", "Of these, the runs added for the analysis of the shells (methods run: r²SCAN) used 6.1 vCPU-minutes.", "Of these, the runs added for the analysis of the band edges (methods run: r²SCAN) used 5.9 vCPU-minutes.", "A calculation may also rest on runs that weren't added for it."]}}